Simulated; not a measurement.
{"formula": "Y2InAl", "space_group": "P4/mmm", "property": "plasma frequency and Fermi velocity", "method": {"name": "r²SCAN", "program": "The DFT code and BoltzTraP2 26.3.1", "known_error": "In our tests on 28 metals, its plasma frequencies missed the measured ones by 13% in the median and were mostly too high, most of all in the magnets Fe and FeSn, at 1.7 and 2.6 times the measured."}, "notes": ["BoltzTraP2 interpolated the bands from 9126 irreducible k-points. The sums over the Fermi surface are at 300 K, without spin–orbit coupling. The plasma frequency is Drude's, unscreened. All electrons are taken to have one mean free path λ, which isn't calculated. Correlations that make electrons heavier are left out."], "structure": {"cell": {"a": 3.658, "c": 7.46}, "sites": [["Y", "2g", 0, 0, 0.2597], ["In", "1c", 0.5, 0.5, 0], ["Al", "1d", 0.5, 0.5, 0.5]], "relaxed_in": "r²SCAN", "starting_structure": "a calculated one from the Alexandria database"}, "values": {"plasma_frequency_eV": 3.5, "rms_fermi_velocity_1e5_m_per_s": 5.1, "resistivity_times_mean_free_path_1e-16_ohm_m2": 24.1, "lowest_plasma_frequency_eV": 3.27, "highest_plasma_frequency_eV": 3.62, "resistivity_times_mean_free_path_along_best_axis_1e-16_ohm_m2": 23.1, "resistivity_times_mean_free_path_along_worst_axis_1e-16_ohm_m2": 26.3}, "ground_state": {"method": "r²SCAN", "program": "dft", "energy_above_hull_meV_per_atom": 75, "magnetic_order": "none"}, "notes_on_the_results": {"notes": ["The plasma frequency is 3.62 eV in the ab plane and 3.27 along c, with a root mean square of 3.50. On their own k-mesh, these sums have 0.45 states per eV and atom at the Fermi level.", "The resistivity times λ is 23.1 × 10⁻¹⁶ Ω m² in the ab plane and 26.3 along c, with a harmonic mean of 24.1."]}, "run_times": {"this_property": ["r²SCAN single point with band energies, 8 runs (4 atoms, 432 k-points): from 8 s (bands at 90 k-points) to 13 s (bands at 320 k-points) on 4 vCPUs (AMD EPYC), summing to 85 s.", "r²SCAN single point with band energies, 5 runs (4 atoms, 432 k-points): from 8 s (bands at 1,240 k-points) to 17 s (bands at 3,042 k-points) on 16 vCPUs (AMD EPYC), summing to 68 s.", "BoltzTraP2, band interpolation and Boltzmann transport, 4 runs (4 atoms, 4 bands): from 7 s (495 irreducible k-points) to 16 s (1,240 irreducible k-points) on 4 vCPUs (AMD EPYC), summing to 43 s.", "BoltzTraP2, band interpolation and Boltzmann transport, 2 runs (4 atoms, 4 bands): 78 s (3,402 irreducible k-points) and 7.1 min (9,126 irreducible k-points) on 32 vCPUs (AMD EPYC).", "Together these used 4.9 vCPU-hours."]}}